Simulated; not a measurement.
{"material": "amorphous Hf₆₃Zr₂₂Ti₁₅ oxide", "family": "amorphous high-κ oxides", "design": {"base": "Hf", "second": "Zr", "second_percent": 22, "third": "Ti", "third_percent": 15, "fourth": null, "fourth_percent": 0, "nitrogen": 0}, "nominal_atomic_percent": {"Hf": 21.0, "O": 66.67, "Ti": 5.0, "Zr": 7.33}, "method": "One cell of this glass, which learned potentials quenched from the melt and DFT then relaxed. One cell's values scatter about the glass's. Springs kept the hot anions from pairing. So fast a quench leaves more disorder than a real glass has, and the composition may really crystallise or unmix. VASP then calculated the cells in r²SCAN+rVV10 at one k-point, without spin. A cell counts as relaxed if no force is over 0.15 eV/Å. A learned potential proposes how the ions follow a strain or a field, and directions in which it slides are pinned. That can leave one cell's modulus a fifth too high. The moduli are Voigt's averages, an upper bound. Neighbours are counted within 1.32 times the cation's usual distance to its three nearest anions, and their means are over the cations. The mean bond length averages each kind of bond's median. The formation energy is from the elements' crystals and molecules, whose runs had their own cutoff and k-meshes, with no correction. The electrons' responses are plain r²SCAN's. The spectrum is of independent electrons on a finer mesh, with the empty bands raised by HSE06's shift. Tauc's line is fitted where α is 30,000 to 200,000 per cm, and no gap is given where it ends well below the cells' lowest transitions. The index is at 633 nm, from ε∞ in a finite field, with that spectrum's dispersion.", "check_against_measurements": {"summary": "Against measurements on dense films and bulk glasses of oxides and oxynitrides, this method's mean error, and its root-mean-square error in a change, were: density 1% low and 5% (45 cases); Young's modulus 18% low and 21% (29 cases); index 1% high and 3% (34 cases); dielectric constant κ 3% low and 37% (76 cases); Tauc gap 13% low and 23% (31 cases, and 1 with no value). Over amorphous materials of all sorts, they were 1% high and 2% for 50 bond lengths, and 1% high and 13% for 53 coordination numbers. No formation energy or thermal conductivity was compared.", "properties": {"density": {"bar": "met", "least_change_taken_as_resolved": "12%"}, "Young's modulus": {"bar": "missed, with an error in a change of 21% (23% among films), against a bar of 11% and 64% for predicting no change", "least_change_taken_as_resolved": "26%"}, "refractive index": {"bar": "missed, with an error in a change of 4.1% among films, against a bar of 3.5% and 19% for predicting no change", "least_change_taken_as_resolved": "7%"}, "dielectric constant κ": {"bar": "missed, with an error in a change of 37% (45% among films), against a bar of 15% and 90% for predicting no change", "least_change_taken_as_resolved": "57%"}, "Tauc gap": {"bar": "missed, with an error in a change of 23%, against a bar of 9% and 39% for predicting no change", "least_change_taken_as_resolved": "26%"}, "mean bond length": {"bar": "missed, with an error in a change of 2.7% among films, against a bar of 2% and 22% for predicting no change", "least_change_taken_as_resolved": "4%"}, "mean coordination number": {"bar": "missed, with an error in a change of 13% (15% among films), against a bar of 10% and 69% for predicting no change", "least_change_taken_as_resolved": "17%"}}}, "atoms_in_the_cell": {"Hf": 21, "O": 68, "Ti": 5, "Zr": 8}, "density_g_per_cm3": 7.845, "youngs_modulus_gpa": 170.051, "mean_coordination": 6.529, "mean_bond_length_angstrom": 2.098, "formation_energy_ev_per_atom": -3.662, "static_dielectric_constant": 22.853, "refractive_index": 2.185, "tauc_gap_ev": 4.105, "bulk_modulus_gpa": 151.244, "shear_modulus_gpa": 64.776, "electronic_dielectric_constant": 4.607, "hse06_gap_between_levels_at_gamma_ev": 4.333, "failures": [], "structure_from_the_learned_potential": {"cubic_cell_side_angstrom": 10.771, "positions_angstrom": {"Hf": [[7.688, 6.078, 1.223], [9.134, 3.72, 6.133], [7.817, 9.329, 7.91], [2.18, 10.455, 10.51], [5.861, 0.487, 9.793], [3.781, 1.494, 6.811], [4.647, 2.751, 3.809], [8.342, 3.3, 3.145], [2.841, 6.105, 9.973], [10.709, 4.525, 0.507], [9.239, 0.734, 10.185], [5.679, 6.836, 7.43], [1.035, 2.018, 5.291], [10.553, 8.291, 10.222], [2.969, 5.002, 6.514], [8.799, 5.63, 8.876], [5.001, 8.447, 10.698], [2.599, 8.057, 5.025], [6.84, 1.631, 6.779], [1.986, 4.902, 3.234], [3.176, 2.869, 0.426]], "O": [[9.79, 7.551, 5.061], [2.254, 1.196, 1.374], [6.557, 8.475, 6.487], [1.764, 4.011, 10.174], [1.602, 6.356, 5.626], [7.038, 10.732, 3.484], [2.728, 3.2, 7.399], [3.219, 6.775, 3.333], [6.26, 9.331, 9.208], [3.482, 3.652, 2.316], [1.564, 8.87, 3.482], [3.798, 7.106, 0.87], [2.135, 5.909, 8.09], [1.682, 3.939, 4.925], [4.499, 7.214, 9.087], [10.437, 6.968, 8.731], [10.028, 2.644, 4.459], [1.61, 5.835, 0.95], [6.474, 5.896, 5.655], [8.979, 9.506, 9.83], [3.939, 9.546, 4.47], [1.415, 8.855, 6.455], [0.109, 3.113, 6.856], [5.014, 2.209, 10.753], [4.928, 4.91, 7.702], [4.202, 4.585, 10.365], [9.17, 1.526, 2.441], [9.434, 6.342, 0.048], [7.423, 1.151, 0.319], [4.064, 4.621, 4.621], [7.811, 2.32, 5.137], [6.448, 2.626, 2.781], [5.211, 0.09, 6.551], [9.605, 9.646, 3.484], [0.701, 6.436, 3.108], [1.866, 0.793, 6.936], [5.685, 10.221, 0.928], [0.883, 9.74, 9.075], [7.535, 7.137, 8.298], [0.811, 3.502, 2.121], [8.78, 4.813, 4.423], [3.086, 1.585, 4.783], [9.762, 9.047, 7.28], [10.412, 0.49, 5.879], [10.412, 2.416, 0.153], [6.621, 5.402, 2.891], [9.373, 5.618, 6.851], [4.585, 0.943, 2.788], [8.907, 4.31, 1.554], [2.32, 1.564, 9.67], [7.205, 4.905, 10.069], [0.177, 8.246, 1.41], [6.576, 7.505, 0.61], [10.174, 4.207, 9.274], [0.039, 0.042, 0.635], [7.734, 10.629, 5.997], [7.706, 3.386, 7.586], [5.247, 2.535, 5.743], [8.733, 7.102, 2.687], [7.606, 0.611, 8.519], [0.912, 0.865, 3.501], [4.147, 7.005, 5.959], [1.869, 8.001, 10.417], [10.365, 1.105, 8.556], [2.918, 9.475, 1.452], [6.346, 7.928, 3.966], [5.322, 1.967, 8.296], [3.991, 10.239, 9.765]], "Ti": [[6.347, 0.766, 1.996], [0.408, 10.327, 7.351], [10.341, 8.027, 3.161], [0.239, 1.555, 1.784], [2.079, 7.626, 1.707]], "Zr": [[8.047, 6.672, 4.617], [5.151, 6.251, 4.008], [0.886, 2.739, 8.713], [5.671, 3.846, 9.269], [2.741, 10.704, 3.089], [0.101, 7.193, 6.775], [5.972, 9.694, 4.972], [9.07, 0.507, 4.392]]}}, "structure_relaxed_by_dft": {"cubic_cell_side_angstrom": 10.711, "positions_angstrom": {"Hf": [[7.628, 6.077, 1.252], [9.056, 3.744, 6.104], [7.801, 9.269, 7.886], [2.152, 10.384, 10.466], [5.816, 0.465, 9.728], [3.753, 1.423, 6.812], [4.596, 2.706, 3.788], [8.254, 3.347, 3.145], [2.786, 6.072, 9.852], [10.633, 4.542, 0.496], [9.185, 0.74, 10.141], [5.643, 6.81, 7.383], [1.007, 1.991, 5.284], [10.497, 8.237, 10.169], [3.01, 4.929, 6.465], [8.721, 5.617, 8.852], [4.901, 8.403, 10.636], [2.627, 8.002, 4.972], [6.802, 1.63, 6.752], [2.017, 4.891, 3.291], [3.13, 2.87, 0.416]], "O": [[9.929, 7.476, 5.04], [2.241, 1.182, 1.391], [6.762, 8.308, 6.33], [1.749, 4.016, 10.077], [1.679, 6.24, 5.466], [6.999, 10.665, 3.454], [2.728, 3.159, 7.371], [3.254, 6.755, 3.283], [6.18, 9.242, 9.108], [3.463, 3.646, 2.313], [1.555, 8.849, 3.478], [3.741, 6.982, 0.822], [2.036, 5.943, 7.931], [1.705, 3.851, 4.914], [4.408, 7.189, 8.996], [10.42, 6.876, 8.722], [9.957, 2.692, 4.442], [1.484, 5.911, 0.78], [6.44, 5.798, 5.632], [8.915, 9.445, 9.79], [3.949, 9.488, 4.435], [1.468, 8.758, 6.454], [0.098, 3.136, 6.82], [4.981, 2.211, 10.708], [4.894, 4.899, 7.666], [4.145, 4.567, 10.284], [9.114, 1.574, 2.417], [9.342, 6.357, 0.064], [7.372, 1.15, 0.323], [4.029, 4.595, 4.603], [7.75, 2.345, 5.112], [6.39, 2.587, 2.783], [5.205, 0.019, 6.555], [9.51, 9.573, 3.484], [0.747, 6.407, 3.004], [1.827, 0.778, 6.925], [5.644, 10.155, 0.897], [0.841, 9.727, 9.028], [7.458, 7.105, 8.323], [0.851, 3.519, 2.084], [8.689, 4.856, 4.425], [3.051, 1.511, 4.76], [9.725, 8.915, 7.258], [10.32, 0.479, 5.862], [10.367, 2.417, 0.123], [6.54, 5.238, 2.805], [9.259, 5.664, 6.803], [4.553, 0.919, 2.761], [8.878, 4.326, 1.559], [2.299, 1.562, 9.63], [7.149, 4.891, 10.075], [0.196, 8.25, 1.405], [6.472, 7.482, 0.648], [10.083, 4.194, 9.214], [0.044, 0.062, 0.648], [7.695, 10.59, 5.966], [7.641, 3.394, 7.588], [5.192, 2.479, 5.72], [8.669, 7.049, 2.772], [7.555, 0.603, 8.489], [0.851, 0.866, 3.496], [4.174, 7.012, 5.932], [1.895, 8.062, 10.317], [10.249, 1.099, 8.485], [2.979, 9.391, 1.436], [6.34, 7.852, 3.906], [5.277, 1.95, 8.253], [3.953, 10.206, 9.672]], "Ti": [[6.303, 0.765, 1.968], [0.393, 10.218, 7.289], [10.285, 7.969, 3.156], [0.243, 1.593, 1.782], [2.079, 7.58, 1.674]], "Zr": [[8.054, 6.742, 4.783], [5.186, 6.179, 3.952], [0.838, 2.706, 8.672], [5.65, 3.812, 9.254], [2.709, 10.639, 3.092], [0.25, 7.052, 6.791], [5.985, 9.613, 4.934], [9.017, 0.529, 4.338]]}}, "run_times": ["melt and quench on the learned potential PET-MAD-S 1.6 (with VASP's single points, to correct its pressure), 6 runs (99 to 102 atoms): 5,166 to 8,973 s each on 4 vCPUs (AMD EPYC, Intel Xeon).", "r²SCAN+rVV10 relaxation in VASP, 6 runs (99 to 102 atoms): 295 to 9,834 s each on 16 vCPUs (AMD EPYC, Intel Xeon).", "r²SCAN response to a field in VASP, 4 runs (99 to 102 atoms): 966 to 1,153 s each on 16 vCPUs (Intel Xeon).", "r²SCAN+rVV10 force constants in VASP, 4 runs (99 to 102 atoms): 782 to 1,174 s each on 16 vCPUs (AMD EPYC, Intel Xeon).", "r²SCAN+rVV10 elastic constants in VASP, 6 runs (99 to 102 atoms): 1,197 to 2,695 s each on 16 vCPUs (AMD EPYC, Intel Xeon).", "HSE06 levels in VASP, 4 runs (99 to 102 atoms): 181 to 387 s each on 16 vCPUs (AMD EPYC, Intel Xeon).", "r²SCAN optical spectrum in VASP, 4 runs (99 to 102 atoms): 573 to 1,165 s each on 16 vCPUs (AMD EPYC, Intel Xeon)."]}